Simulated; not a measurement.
{"formula": "Cs2VS3", "space_group": "Cmcm", "property": "relaxed structure and formation energy", "method": {"name": "r²SCAN+rVV10", "program": "dft"}, "notes": ["A learned potential took the relaxation's first steps, and DFT finished it. No distortion of lower symmetry was looked for, except any that an order of spins or orbitals brings, so the crystal may be unstable against one.", "The hull is built from a list of measured and predicted phases of these elements, in the same method. Most of those were relaxed by a learned potential and then loosely by DFT, which in a few left the potential's cell as it was.", "In our tests the cohesive energies of 22 transition metals missed by 0.4 eV per atom on average, and a compound carries its elements' errors in proportion.", "A label such as S1 counts that element's sites, in the structure's order.", "The formation energy is relative to bcc Cs, bcc V and orthorhombic S₈.", "Our list of phases has no other structure of this formula, so none was compared.", "Without a U, the gap in r²SCAN+rVV10 of a compound with moments on an open d shell can be several times too narrow.", "r²SCAN+rVV10 can choose the wrong magnetic order, or give one to a crystal that really has none."], "caution": "Some of these results are doubtful; see the notes after them.", "structure": {"cell": {"a": 12.257, "b": 9.028, "c": 6.478}, "sites": [["Cs", "8g", 0.1576, 0.164, 0.25], ["V", "4c", 0, 0.5841, 0.25], ["S", "4c", 0, 0.8246, 0.25], ["S", "8e", 0.3758, 0, 0]], "relaxed_in": "r²SCAN+rVV10", "before_relaxation": {"source": "a calculated one from the Alexandria database", "space_group": "Cmcm", "cell": {"a": 12.548, "b": 9.151, "c": 6.542}, "sites": [["Cs", "8g", 0.1584, 0.1645, 0.25], ["V", "4c", 0, 0.5839, 0.25], ["S", "4c", 0, 0.8228, 0.25], ["S", "8e", 0.3786, 0, 0]]}}, "values": {"formation_energy_eV_per_atom": -1.413, "energy_above_hull_meV_per_atom": 27, "cohesive_energy_eV_per_atom": 4.03, "band_gap_eV": 0.98, "gap_is_direct": false, "least_direct_gap_eV": 0.99, "density_g_per_cm3": 3.83, "volume_Å3_per_atom": 29.87, "magnetic_order": "ferromagnetic", "kind_of_order_is_decided_in_this_method": false, "net_moment_μB_per_formula_unit": 1.0, "dimensions_of_bonding": 3, "is_polar": false, "nearest_neighbours_Å": {"V–S": 2.17, "Cs–S": 3.46}, "neighbours": {"Cs": "7 S (4 at 3.46, 1 at 3.62 and 2 at 3.77 Å) [1 more S at 4.44 Å]", "V": "5 S (1 at 2.17 and 4 at 2.35 Å) [VS₅ square pyramid]", "S1": "1 V at 2.17 Å and 6 Cs (2 at 3.62 and 4 at 3.77 Å)", "S2": "2 V at 2.35 Å (99° apart) and 4 Cs at 3.46 Å"}, "shortest_distances_of_other_pairs_Å": {"V–V": 3.58, "Cs–Cs": 3.86}, "lowest_mixture_of_other_formulas": [{"formula": "Cs3VS4", "space_group": "Pnma", "share_of_atoms": 0.889, "formation_energy_eV_per_atom": -1.453, "structure_is_from": "the Materials Project"}, {"formula": "VS", "space_group": "P6_3/mmc", "share_of_atoms": 0.111, "formation_energy_eV_per_atom": -1.338, "structure_is_from": "the Materials Project"}], "energy_above_that_mixture_meV_per_atom": 27}, "notes_on_the_results": {"notes": ["Through its 5 S, V shares edges with 2 V. That count leaves out Cs.", "The relaxed crystal is itself among the listed phases, one from Alexandria.", "The magnetic order is undecided, since the lowest states are too close to rank with confidence.", "The band gap is indirect, from a point near k = (1, 0, 0.29) to the zone-boundary point k = (1, 0, 0). At their nearest, the two edges' k-points lie 0.28 Å⁻¹ apart. Both edges of the gap belong to the majority spin. The least direct gap within one spin lies at the zone-boundary point k = (1, 0, 0). Here k is in the reciprocal axes of the conventional cell."], "on_the_method": {"known_error": "On compounds with a large volume per atom in our tests, it missed measured formation enthalpies by 0.06 eV per atom and volumes by 1.7% on average. Its competing phases and elements may have used any of our builds. Put on one zero, their energies agreed within 0.13 meV per atom in nine of ten, but about one magnetic run in fifty ended in another state."}}, "run_times": {"relaxation_and_ground_state": ["The learned potential PET-OMat, first guess at the structure, which DFT may not use (12 atoms): 15 s on 4 vCPUs (AMD EPYC).", "r²SCAN+rVV10 single point, 8 runs (12 atoms): from 7 s (36 k-points, light settings) to 16 s (36 k-points, spin-polarised, light settings) on 4 vCPUs (Intel Xeon), summing to 96 s.", "r²SCAN+rVV10 single point, 9 runs (spin-polarised): from 5 s (24 atoms, 16 k-points, light settings) to 15 s (48 atoms, 16 k-points, light settings) on 16 vCPUs, summing to 86 s.", "r²SCAN+rVV10 relaxation (12 atoms, 75 k-points, spin-polarised, 5 steps): 10 s on 16 vCPUs (AMD EPYC).", "r²SCAN+rVV10 single point with band energies, 2 runs (12 atoms, 96 k-points, spin-polarised): 13 s (bands at 87 k-points) and 15 s (bands at 12 k-points) on 16 vCPUs.", "Together these used 40 vCPU-minutes."]}}